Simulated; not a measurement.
{"formula": "ScZr4S8", "space_group": "R-3m", "property": "optical response and colour of a metal", "method": {"name": "r²SCAN", "program": "dft", "known_error": "In our tests on 21 metals, its reflectance near 633 nm missed the measured one by 4 percentage points in the median, but by 19 to 28 in copper, TiN and AuAl₂, and in an earlier test by 38 in VN."}, "notes": ["The spectrum is that of independent particles, without local fields or spin–orbit coupling. The free electrons' damping isn't calculated, but taken as 0.1 eV. The transitions between bands are smeared by 0.1 eV, and their lifetimes, which would smooth peaks and dips, are left out.", "A reflectance is a flat surface's at normal incidence, and the colour is that of its mirror reflection in daylight. They and ε are means over polarisations. The film is free-standing and has that mean ε, and the sunlight is AM1.5G. The sphere is far smaller than the wavelength, and a value for a range is a mean over photon energy. The dip is the lowest clear local minimum from 390 to 750 nm, and its place is only rough.", "The lowest plasmon is taken as the first energy at which ε₁ rises through zero with an ε₂ under 2, or under 5 if that zero is sharp. The strongest peak of energy loss can lie far higher."], "values": {"unscreened_plasma_energy_of_free_electrons_eV": 3.51, "least_unscreened_plasma_energy_over_polarisations_eV": 2.49, "polarisation_of_plasmon_and_onset": "across c", "lowest_plasmon_eV": 1.48, "interband_onset_eV": null, "width_of_clear_window_above_plasmon_eV": 0.0, "reflectance_percent": {"450 nm": 37, "550 nm": 23, "633 nm": 16, "650 nm": 16}, "permittivity_at_633_nm": {"ε1": 4.1, "ε2": 2.3}, "dip_in_reflectance": {"wavelength_nm": 650, "reflectance_percent": 16}, "interband_ε2": {"0.5 eV": 7.1, "0.75 eV": 6.2, "1 eV": 2.5, "1.25 eV": 1.2, "1.5 eV": 2.1, "2 eV": 2.0, "3 eV": 6.1, "5 eV": 6.4}, "colour_CIELAB": {"L*": 55, "a*": -4, "b*": -19, "C*": 19}, "sunlight_absorbed_by_an_opaque_piece_percent": 64, "daylight_through_a_10_nm_film_percent": 70, "width_of_hyperbolic_range_eV": 0.31, "absorption_of_a_small_sphere_in_water_um2_per_um3": {"400 to 700 nm": 12, "700 to 1350 nm": 16}, "mean_interband_ε2_from_800_to_2500_nm": 3.5}, "structure": {"cell": {"a": 7.264, "c": 18.217}, "sites": [["Sc", "3a", 0, 0, 0], ["Zr", "3b", 0, 0, 0.5], ["Zr", "9d", 0.5, 0, 0.5], ["S", "6c", 0, 0, 0.2466], ["S", "18h", 0.1662, 0.8338, 0.5843]], "relaxed_in": "r²SCAN", "starting_structure": "a calculated one from the Alexandria database"}, "ground_state": {"method": "r²SCAN", "program": "dft", "energy_above_hull_meV_per_atom": 6, "magnetic_order": "none"}, "notes_on_the_results": {"notes": ["The free electrons' plasma energy is 3.51 eV (3.9 across c and 2.5 along c). The plasmon is given for light polarised across c, where the crystal conducts best. With the transitions between bands, the lowest plasmon lies at 1.48 eV, where that polarisation's ε₁ rises through zero and ε₂, with the free electrons' part, is 1.9. By axis, the lowest plasmons are: 1.48 eV across c and 0.99 eV along c.", "Up to 8 eV, the mean ε₂ of the transitions between bands has local peaks of 3.5 at 1.7 eV, 11 at 2.7 eV and 11 at 6.2 eV. For light polarised across c, the ε₂ of the transitions between bands is already over 1 at 0.3 eV, the lowest energy that is looked at, so no onset is given. It is over 1 at the plasmon, so no clear window, in which it would stay under 1, opens there.", "At 633 nm, depending on the polarisation, it reflects 14% across c and 20% along c, a contrast of 7 points by the unrounded values.", "Between 0.5 and 5 eV, a small sphere of it in water absorbs with its most prominent peak at 1.30 eV, where its cross-section for each volume is 46 μm² per μm³ and ε is −3.4 + 2.0i for the polarisation that absorbs most. The sphere's plasmon needs ε₁ near −3.5 and a small ε₂.", "From 1.06 eV to 1.37 eV the crystal is hyperbolic: ε₁ is negative for one polarisation and positive for another, and in both larger in size than ε₂. The loss matters least at 1.14 eV, where ε is −7.6 + 2.9i across c and 2.9 + 1.0i along c. Its lower end is set by the positive ε₁, and just beyond it ε is 1.3 + 1.4i along c. Its upper end is set by the negative ε₁, and just beyond it ε is −1.7 + 1.9i across c."]}, "run_times": {"this_property": ["r²SCAN single point with independent-particle optics (13 atoms, 6×6×6 k-mesh, 104 empty bands, k·p interpolation between the k-points): 63 min on 4 vCPUs (AMD EPYC)."]}}